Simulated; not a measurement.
{"formula": "Al2MoO6", "space_group": "P4_2/mnm", "property": "point defect", "of": {"defect": "Ni on Mo's site"}, "method": {"name": "HSE06 supercell at one k-point, with the atoms held where r²SCAN left them after a search in PBEsol, and corrected for its size", "program": "VASP 6.6.1, with our DFT code for the band gap and the permittivities, and pydefect 0.10.1 for the correction", "known_error": "Twelve levels of V to Ni in five semiconductors, none an oxide or halide, lay 0.2 eV too near the valence band on average and up to 0.75."}, "notes": ["VASP then ran HSE06 on four of the defect's structures and on the perfect cell, with the atoms held. Those are the states that were stable in r²SCAN or might become so, with any other spin that lay lowest in PBEsol but that neither of the two could hold, and the hybrid hasn't tested any other charge. The valence-band top is the perfect cell's highest level, moved by r²SCAN's step from its k-point to the true top, and the gap of 2.2 eV is HSE06's by our DFT code.", "Only the nearest neighbours are listed, so longer bonds may be left out.", "The remaining notes are on the crystal's structure and ground state.", "The gap in r²SCAN is typically 20 to 30% too narrow, by our tests."], "caution": "Some of these results are doubtful; see the notes after them.", "structure": {"cell": {"a": 4.487, "c": 8.572}, "sites": [["Al", "4e", 0, 0, 0.336], ["Mo", "2a", 0, 0, 0], ["O", "4f", 0.305, 0.305, 0], ["O", "8j", 0.3019, 0.3019, 0.3338]], "relaxed_in": "r²SCAN", "starting_structure": "a calculated one from the Alexandria database"}, "values": {"host_band_gap_eV": 2.21, "stable_charges": [0, -1, -2], "further_charges_may_be_stable": true, "transition_levels": [{"charges": "0/-1", "above_valence_band_eV": 0.07, "below_conduction_band_eV": 2.13}, {"charges": "-1/-2", "above_valence_band_eV": 0.75, "below_conduction_band_eV": 1.46}]}, "ground_state": {"method": "r²SCAN", "program": "our DFT code", "energy_above_hull_meV_per_atom": 60, "magnetic_order": "none"}, "notes_on_the_results": {"notes": ["Charges from 0 to −4 were calculated, in a supercell of 90 atoms whose images lie 9.7 Å apart. There, at one mean-value k-point, away from Γ, VASP relaxed 20 defect structures with PBEsol, and then, with r²SCAN, the best at each charge that the defect held. A relaxation stops, often at its first step in the second functional, once it is predicted to gain under 4 meV more in the first or 8 meV in the second, and that gain is counted. One that runs out of steps may have up to 50 meV left. The size correction (after Kumagai and Oba) uses a static permittivity of 25.", "As the Fermi level rises through the gap, the defect's charge goes from 0 to −1, then −2. (0/−1) lies 0.07 eV above the valence-band top and 2.13 eV below the conduction-band bottom. (−1/−2) lies 0.75 eV above the valence-band top and 1.46 eV below the conduction-band bottom. No positive state was found to be stable in the gap.", "Counting from the valence-band top, the study from r²SCAN's energies, in the same gap, has (0/−1) at 0.67 eV; (−1/−2) at 1.15 eV. Not all of that study's levels are settled.", "At a charge of −2, it has 6 O at 1.90 Å, where Mo had 6 O at 1.90 to 1.94 Å. At a charge of −1, with one unpaired electron and 64% of the atoms' spin on one O, it has 6 O at 1.85 to 1.89 Å, where Mo had 6 O at 1.90 to 1.94 Å. At a charge of 0, with two unpaired electrons and 46% of the atoms' spin on two O, it has 6 O at 1.88 Å, where Mo had 6 O at 1.90 to 1.94 Å.", "At a charge of 0, HSE06 leaves a force of 1.3 eV/Å, net of any in the perfect cell, on an atom, so that state might gain up to some tenths of an eV by relaxing.", "Where Ni has a partly filled d or f shell, its levels are less sure, since its structures and spins come from semilocal functionals, and a hybrid too can misplace such a shell. No run was made at a positive charge, since the search stops where PBEsol shows no level of the defect's own for more holes, so such a state isn't ruled out."]}, "run_times": {"this_property": ["Our DFT code, r²SCAN single point (18 atoms, 75 k-points): 9 s on 4 vCPUs (AMD EPYC).", "Our DFT code, HSE06 single point (18 atoms, 108 k-points): 31 s on 16 vCPUs (AMD EPYC).", "Our DFT code, r²SCAN single point with band energies (18 atoms, 128 k-points, bands at 4 k-points): 13 s on 4 vCPUs (Intel Xeon Platinum 8375C).", "Our DFT code, r²SCAN DFPT Γ-point phonons, permittivity and Born charges with their ground state (18 atoms, 128 k-points, further k-points of its own for the field's response): 5 s on one H100 GPU.", "pydefect, finite-size charge corrections, 28 runs: 2 to 5 s each on 4 vCPUs, summing to 82 s.", "Its runs, timed or not, include those on the perfect crystal, and the semilocal search for the defect's structures."]}}